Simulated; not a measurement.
{"material": "ZrO2 with uncompensated vacancies on 1.56% of the O sites, as a (111) film at 0% biaxial strain", "series": ["ZrO2 with n uncompensated anion vacancies, in a cell of 32 formula units, as a (111) film at 0% strain: the number n changes", "Fluorite oxides with 1 uncompensated anion vacancy, in a cell of 32 formula units, as a (111) film at 0% strain: the host changes", "ZrO2 with 1 uncompensated anion vacancy, in a cell of 32 formula units, as a (111) film: the strain changes"], "method": "Plane-wave PAW DFT in our DFT code, with static nuclei, in a neutral periodic cell of 32 formula units, Zr32O63. Structures were searched with the learned potential PET-MAD, which also proposed the steps, and relaxed on r²SCAN+rVV10's forces at the k-point (¼, ¼, ¼). Values in r²SCAN, PBEsol and LDA are each relaxed again in that functional, on its own lattice, and HSE06's are single points on the r²SCAN+rVV10 structures. Energies, gaps and charges are taken on four k-points that include Γ, after a search for lower electronic states, which also tries spin in the main method, and in the others if the gap is narrow. A gap is between the last filled and the first empty level there, a defect's included. The smooth cutoff is centred at 570 eV, or 510 eV in HSE06. The film is a bulk cell with no surfaces, whose plane is held at this strain from the same composition's stress-free polar phase (positive is tensile). It can stretch and shear out of that plane. The polar phase's long axis is a, its polar and spacer layers alternate along b, and its polar axis is c. Space groups are those of the pure oxides. The starting state was tested for a plateau by relaxing its atoms further, towards 0.001 eV/Å, and then its cell if they moved, and any fall of over 0.5 meV per formula unit was kept. The reversed states and any minimum on a route weren't tested so. Coordinations are Hoppe's effective ones, with their weighted bond lengths. The dopants' and vacancies' sites aren't searched again in the reversed state, so it can differ in energy. Uniform reversal is a climbing elastic band on which the rows of anions along c are held in step, as is the ions' net shift along a and b. The atoms are otherwise free. A barrier is its top over the starting state. That top wasn't tested for a second unstable direction, so a lower way may lie beside it. The polarisation is half the charge that a reversal moves along c, by Berry phases. Those phases, and the images' and the reversed state's energies, are at (¼, ¼, ¼). The steepest slope is the field along c at which the band's own path would run downhill throughout. Nothing is relaxed in a field, so it only estimates the intrinsic coercive field. Real films switch by nuclei and moving walls, at lower fields. The free path holds no atoms, and its barrier depends on the cell's size. It was searched with PET-MAD, on which its way between the saddles rests. The other methods have only the saddle that is highest in the main one. PET-MAD would relax an uncompensated vacancy as a charged one, so it searched with those filled, and DFT refined the summits with them empty. So a path that begins at such a vacancy wasn't looked for.", "known_errors": ["The checks against measurements give mean differences, for r²SCAN+rVV10 unless another method is named. Our marks were set beforehand. A value's is in brackets, and changes between compositions or stresses have to be within 50% of their size, with 80% going the right way.", "The polarisation by the tetragonal route, against spontaneous ones inferred from Y-doped HfO2 films: 12% off on 3 values (mark 20%). This met our marks.", "That polarisation, against √3 times the remanent one of (111) HfO2 films with Ce, Y or Zr: 2.1 times as large on 5 values (mark 20%); the changes are 46% off; 2 of 2 go the right way. This missed our marks. A remanent value counts only the part of a film that is polar and switches.", "The steepest slope of a uniform reversal's energy against its polarisation, on the route where it's least, against the coercive fields along c of (111) HfO2 films with Ce, Y or Zr: 7.7 times as large on 5 values (mark 50%). This missed our marks. Films switch by nuclei and moving walls.", "Barriers have no measured values. Other dopants weren't checked, nor the effects of vacancies or strain.", "VASP's r²SCAN+rVV10 differs by 4% on 22 barriers (of 74 meV per formula unit on average).", "In undoped crystals, on 24 barriers (of 106 meV per formula unit on average), the differences from the RPA are 5% for r²SCAN+rVV10, 7% for r²SCAN, 5% for PBEsol, 9% for LDA and 12% for HSE06.", "The free path is searched twice, the second time harder, and the lower sound one is kept. ", "Our DFT code warns that the Berry phases' mesh is coarse, but 2×2×4 k-points changed 15 polarisations by 0.3% at most.", "Another quasi-random arrangement of the dopants changed 48 uniform barriers by 11% on average, and 37 meV per formula unit at most."], "starting_state": {"r²SCAN+rVV10": {"a_b_c_A": [5.268, 5.062, 5.075], "volume_per_cation_site_A3": 33.83, "by_element": {"Zr": {"coordination": 6.6, "bond_A": 2.145, "bader_charge_e": 2.65}, "O": {"coordination": 3.4, "bond_A": 2.144, "bader_charge_e": -1.35}}, "mean_anion_shifts_from_fluorite_A": {"tetragonal_along_a": 0.362, "polar_along_c": 0.298, "antipolar_along_c": 0.29}, "mean_stress_in_the_plane_GPa": 0.0}, "gap_eV": {"r²SCAN+rVV10": 1.69, "HSE06": 2.32}}, "uniform_reversal": {"by the tetragonal structure": {"motion": "The threefold oxygens go back through their fluorite sites, and the same layers end polar.", "barrier_meV_per_formula_unit": {"r²SCAN+rVV10": 41.5, "r²SCAN": 39.9, "PBEsol": 41.7, "LDA": 39.4, "HSE06": 39.3}, "polarisation_uC_per_cm2": {"r²SCAN+rVV10": 54.6, "r²SCAN": 52.4, "PBEsol": 55.4, "LDA": 57.6}, "steepest_slope_as_a_field_there_and_back_MV_per_cm": {"r²SCAN+rVV10": [10.8, 10.8], "r²SCAN": [10.2, 10.4], "PBEsol": [10.8, 10.7], "LDA": [11.1, 11.5]}, "reversed_state's_energy_meV_per_formula_unit": {"r²SCAN+rVV10": 0.1, "r²SCAN": 0.0, "PBEsol": 0.1, "LDA": 0.2}, "r²SCAN+rVV10": {"tetragonal_minimum": "yes", "polarisation_normal_to_the_film_uC_per_cm2": 31.9, "anions'_mean_travel_against_the_cations_A": 0.594, "effective_charge_of_an_anion_over_that_travel_e": -1.97, "images": {"charge_switched_uC_per_cm2": [0.0, 6.7, 13.8, 21.2, 28.6, 40.6, 54.8, 68.1, 80.2, 87.9, 95.1, 102.4, 109.3], "energy_meV_per_formula_unit": [0.0, 6.1, 20.9, 35.9, 41.7, 34.1, 24.9, 33.3, 41.7, 36.0, 21.7, 6.2, 0.1], "largest_force_left_eV_per_A": 0.08}}, "top": {"r²SCAN+rVV10": {"a_b_c_A": [5.243, 5.084, 5.09], "angles_deg": [89.6, 90.1, 90.1], "volume_per_cation_site_A3": 33.92, "by_element": {"Zr": {"coordination": 6.2, "bond_A": 2.135, "bader_charge_e": 2.66}, "O": {"coordination": 3.2, "bond_A": 2.135, "bader_charge_e": -1.35}}, "mean_anion_shifts_from_fluorite_A": {"tetragonal_along_a": 0.309, "polar_along_c": 0.133, "antipolar_along_c": 0.099}, "mean_stress_in_the_plane_GPa": -0.4}, "gap_eV": {"r²SCAN+rVV10": 1.59, "HSE06": 2.24}}}, "with the layers changing roles": {"motion": "The spacer layers turn polar as the polar ones turn into spacers. Halfway is the Pbcn structure, or the tetragonal one where the antipolar shift vanishes.", "barrier_meV_per_formula_unit": {"r²SCAN+rVV10": 41.7, "r²SCAN": 40.1, "PBEsol": 41.7, "LDA": 39.6, "HSE06": 39.7}, "polarisation_uC_per_cm2": {"r²SCAN+rVV10": 54.4, "r²SCAN": 52.4, "PBEsol": 55.2, "LDA": 57.4}, "steepest_slope_as_a_field_there_and_back_MV_per_cm": {"PBEsol": [11.0, 9.0], "LDA": [11.0, 9.3]}, "reversed_state's_energy_meV_per_formula_unit": {"r²SCAN+rVV10": 7.8, "r²SCAN": 7.9, "PBEsol": 7.0, "LDA": 6.1}, "no_field": "In r²SCAN+rVV10 and r²SCAN the band takes another way, or is too irregular for one.", "antipolar_shift_near_halfway_A": {"r²SCAN+rVV10": 0.0, "r²SCAN": 0.0, "PBEsol": 0.0, "LDA": 0.0}, "r²SCAN+rVV10": {"polarisation_normal_to_the_film_uC_per_cm2": 31.8, "anions'_mean_travel_against_the_cations_A": 0.582, "effective_charge_of_an_anion_over_that_travel_e": -2.0, "images": {"charge_switched_uC_per_cm2": [0.0, 3.8, 7.5, 11.6, 16.1, 20.4, 24.6, 29.1, 37.2, 47.0, 61.1, 57.4, 57.5, 60.7, 67.9, 74.3, 80.0, 85.1, 90.0, 94.7, 99.5, 104.1, 108.8], "energy_meV_per_formula_unit": [0.0, 2.0, 7.3, 15.7, 25.8, 34.3, 39.9, 41.9, 37.3, 28.0, 26.7, 25.6, 25.8, 27.2, 33.0, 39.0, 41.5, 39.7, 34.0, 25.8, 17.2, 10.5, 7.8], "largest_force_left_eV_per_A": 0.08}}, "top": {"r²SCAN+rVV10": {"a_b_c_A": [5.241, 5.085, 5.089], "angles_deg": [89.6, 90.2, 90.1], "volume_per_cation_site_A3": 33.91, "by_element": {"Zr": {"coordination": 6.2, "bond_A": 2.136, "bader_charge_e": 2.66}, "O": {"coordination": 3.2, "bond_A": 2.135, "bader_charge_e": -1.35}}, "mean_anion_shifts_from_fluorite_A": {"tetragonal_along_a": 0.307, "polar_along_c": 0.131, "antipolar_along_c": 0.096}, "mean_stress_in_the_plane_GPa": -0.4}, "gap_eV": {"r²SCAN+rVV10": 1.6, "HSE06": 2.25}}}, "across the cation planes": {"motion": "The threefold oxygens go on through a plane of cations, by the Pbcm structure. That moves charge the opposite way to the other two routes.", "barrier_meV_per_formula_unit": {"r²SCAN+rVV10": 125.1, "r²SCAN": 138.4, "PBEsol": 129.1, "LDA": 125.7, "HSE06": 159.5}, "polarisation_uC_per_cm2": {"r²SCAN+rVV10": 65.4, "r²SCAN": 67.1, "PBEsol": 65.2, "LDA": 64.9}, "steepest_slope_as_a_field_there_and_back_MV_per_cm": {"r²SCAN+rVV10": [13.4, 13.5], "r²SCAN": [14.2, 14.3], "PBEsol": [13.9, 14.0], "LDA": [14.0, 14.2]}, "reversed_state's_energy_meV_per_formula_unit": {"r²SCAN+rVV10": 0.1, "r²SCAN": 0.0, "PBEsol": 0.1, "LDA": 0.2}, "r²SCAN+rVV10": {"polarisation_normal_to_the_film_uC_per_cm2": 38.2, "anions'_mean_travel_against_the_cations_A": 0.693, "effective_charge_of_an_anion_over_that_travel_e": -2.02, "images": {"charge_switched_uC_per_cm2": [0.0, 7.6, 18.5, 32.5, 48.4, 65.5, 82.5, 98.4, 112.2, 123.2, 130.8], "energy_meV_per_formula_unit": [0.0, 7.1, 32.2, 71.7, 109.0, 124.8, 109.2, 71.7, 32.6, 7.2, 0.1], "largest_force_left_eV_per_A": 0.08}}, "top": {"r²SCAN+rVV10": {"a_b_c_A": [5.307, 5.018, 4.982], "angles_deg": [91.6, 90.6, 90.1], "volume_per_cation_site_A3": 33.15, "by_element": {"Zr": {"coordination": 6.0, "bond_A": 2.129, "bader_charge_e": 2.64}, "O": {"coordination": 3.0, "bond_A": 2.115, "bader_charge_e": -1.34}}, "mean_anion_shifts_from_fluorite_A": {"tetragonal_along_a": 0.377, "polar_along_c": 0.633, "antipolar_along_c": 0.633}, "mean_stress_in_the_plane_GPa": 2.0}, "gap_eV": {"r²SCAN+rVV10": 1.99, "HSE06": 2.6}}}}, "easiest_uniform_route": {"r²SCAN+rVV10": "by the tetragonal structure or with the layers changing roles (within 2 meV)", "r²SCAN": "by the tetragonal structure or with the layers changing roles (within 2 meV)", "PBEsol": "by the tetragonal structure or with the layers changing roles (within 2 meV)", "LDA": "by the tetragonal structure or with the layers changing roles (within 2 meV)", "HSE06": "by the tetragonal structure or with the layers changing roles (within 2 meV)"}, "lowest_free_path_found": {"search": "PET-MAD relaxed 14 paths, towards 3 reversed states. The one that was kept, by its r²SCAN+rVV10 top, began as the route with the layers changing roles, taken as a moving front. It has 2 high summits in PET-MAD, of which r²SCAN+rVV10 refined 2.", "barrier_meV_per_formula_unit": {"r²SCAN+rVV10": 40.1, "r²SCAN": 38.8, "HSE06": 38.5}, "r²SCAN+rVV10": {"barrier_eV_per_cell": 1.28, "barrier_over_the_lowest_uniform_one": 0.97, "rows_of_oxygen_at_the_top": {"under a fifth of the way": 0, "on their way": 8, "over four fifths of the way": 8}}, "top": {"r²SCAN+rVV10": {"a_b_c_A": [5.24, 5.085, 5.092], "angles_deg": [89.5, 90.1, 90.1], "volume_per_cation_site_A3": 33.93, "by_element": {"Zr": {"coordination": 6.3, "bond_A": 2.138, "bader_charge_e": 2.66}, "O": {"coordination": 3.2, "bond_A": 2.138, "bader_charge_e": -1.35}}, "mean_anion_shifts_from_fluorite_A": {"tetragonal_along_a": 0.306, "polar_along_c": -0.13, "antipolar_along_c": 0.096}, "mean_stress_in_the_plane_GPa": -0.1}, "gap_eV": {"r²SCAN+rVV10": 1.53, "HSE06": 2.17}}}, "changes": {"from": "ZrO2 with uncompensated vacancies on 1.56% of the O sites, stress-free", "the barrier to uniform reversal by the tetragonal structure, in meV per formula unit": {"r²SCAN+rVV10": 0.2, "r²SCAN": 0.1, "PBEsol": 0.4, "LDA": 0.5, "HSE06": -0.2, "methods_agree_on_the_sign": "too close to tell"}, "the barrier to uniform reversal with the layers changing roles, in meV per formula unit": {"r²SCAN+rVV10": 0.3, "r²SCAN": 0.1, "PBEsol": 0.2, "LDA": 0.6, "HSE06": 0.0, "methods_agree_on_the_sign": "too close to tell"}, "the barrier to uniform reversal across the cation planes, in meV per formula unit": {"r²SCAN+rVV10": 5.5, "r²SCAN": 4.1, "PBEsol": 5.0, "LDA": 8.9, "HSE06": 3.7, "methods_agree_on_the_sign": "yes"}, "the barrier on the lowest free path found, in meV per formula unit": {"r²SCAN+rVV10": -0.6, "r²SCAN": -0.4, "HSE06": -0.6, "methods_agree_on_the_sign": "too close to tell among these, but there is no value in PBEsol and LDA"}, "the polarisation that reverses by the tetragonal structure, in μC/cm²": {"r²SCAN+rVV10": -0.1, "r²SCAN": 0.0, "PBEsol": 0.0, "LDA": 0.0, "methods_agree_on_the_sign": "too close to tell"}, "the polarisation that reverses across the cation planes, in μC/cm²": {"r²SCAN+rVV10": 0.0, "r²SCAN": 0.0, "PBEsol": -0.1, "LDA": 0.0, "methods_agree_on_the_sign": "too close to tell"}}, "r²SCAN+rVV10_structure_at_the_top_by_the_tetragonal_structure": {"cell_A": [[10.487, 0.044, 0.032], [-0.053, 10.167, 0.032], [-0.053, 0.044, 10.18]], "fractional_positions": {"Zr": "0.0049 0.0020 0.0117; 0.0086 0.0034 0.5085; 0.9914 0.2520 0.2655; 0.9922 0.2460 0.7608; 0.0081 0.5018 0.0104; 0.0077 0.5060 0.5121; 0.9936 0.7479 0.2614; 0.9934 0.7465 0.7606; 0.2425 0.0065 0.2545; 0.2434 0.0019 0.7614; 0.2525 0.2442 0.0143; 0.2587 0.2449 0.5091; 0.2455 0.5011 0.2609; 0.2432 0.5023 0.7606; 0.2583 0.7451 0.0097; 0.2579 0.7474 0.5090; 0.5063 0.0033 0.0101; 0.5062 0.0029 0.5104; 0.4934 0.2467 0.2605; 0.4915 0.2461 0.7615; 0.5069 0.5016 0.0103; 0.5059 0.5030 0.5108; 0.4931 0.7468 0.2600; 0.4928 0.7462 0.7606; 0.7449 0.0027 0.2619; 0.7433 0.0019 0.7605; 0.7592 0.2475 0.0111; 0.7554 0.2466 0.5122; 0.7432 0.5044 0.2621; 0.7427 0.5027 0.7608; 0.7584 0.7456 0.0093; 0.7559 0.7470 0.5112", "O": "0.1059 0.1313 0.3812; 0.1456 0.1346 0.6391; 0.1030 0.1376 0.8973; 0.0939 0.3778 0.1511; 0.1592 0.3870 0.4068; 0.0854 0.3911 0.6603; 0.1638 0.3914 0.9084; 0.1467 0.6313 0.1397; 0.1046 0.6339 0.3890; 0.1459 0.6343 0.6389; 0.1044 0.6334 0.8895; 0.0874 0.8957 0.1626; 0.1634 0.8901 0.4099; 0.0861 0.8910 0.6589; 0.1610 0.8880 0.9080; 0.3928 0.1164 0.1395; 0.3549 0.1145 0.3894; 0.3956 0.1160 0.6391; 0.3520 0.1164 0.8895; 0.3395 0.3606 0.1579; 0.4111 0.3602 0.4067; 0.3365 0.3607 0.6558; 0.4132 0.3605 0.9073; 0.3973 0.6153 0.1388; 0.3536 0.6142 0.3889; 0.3966 0.6164 0.6391; 0.3546 0.6165 0.8887; 0.3367 0.8587 0.1586; 0.4164 0.8552 0.4124; 0.3364 0.8604 0.6595; 0.4121 0.8608 0.9078; 0.6482 0.1336 0.1396; 0.6041 0.1333 0.3893; 0.6454 0.1319 0.6393; 0.6034 0.1333 0.8895; 0.5890 0.3891 0.1585; 0.6607 0.3888 0.4081; 0.5869 0.3880 0.6580; 0.6634 0.3891 0.9092; 0.6473 0.6346 0.1396; 0.6040 0.6327 0.3890; 0.6454 0.6322 0.6385; 0.6047 0.6327 0.8888; 0.5869 0.8909 0.1590; 0.6630 0.8898 0.4074; 0.5879 0.8877 0.6571; 0.6613 0.8886 0.9081; 0.9043 0.1215 0.1392; 0.8539 0.1196 0.3891; 0.8967 0.1149 0.6387; 0.8528 0.1153 0.8893; 0.8394 0.3648 0.1581; 0.9094 0.3649 0.4110; 0.8354 0.3573 0.6620; 0.9139 0.3587 0.9097; 0.8985 0.6186 0.1390; 0.8543 0.6199 0.3887; 0.8953 0.6155 0.6395; 0.8545 0.6139 0.8896; 0.8388 0.8644 0.1546; 0.9113 0.8639 0.4059; 0.8367 0.8590 0.6583; 0.9118 0.8582 0.9068"}}, "notes_on_the_results": {"doubts": ["In PBEsol and LDA no saddle was found near the free path's top, so it has no value there."]}, "run_times": ["tighter r²SCAN+rVV10 relaxations of the phases in our DFT code, 6 runs (95 atoms): 45 to 85 s each on 8 vCPUs (AMD EPYC, AMD EPYC 9755, Intel Xeon 6975P-C).", "one route's r²SCAN+rVV10 relaxations and elastic bands in our DFT code, with starts and steps from PET-MAD, 3 runs (95 atoms): 1,665 to 7,332 s each on 8 vCPUs (AMD EPYC 9755).", "a search for paths with PET-MAD, and its r²SCAN+rVV10 saddles in our DFT code, 2 runs (95 atoms): 1,770 to 1,950 s each on 16 vCPUs (AMD EPYC 9755, Intel Xeon 6975P-C).", "r²SCAN+rVV10 single points in our DFT code, with a search for lower electronic states and Bader charges (95 atoms): 3,134 s on 8 vCPUs (AMD EPYC 9755).", "the phases, bands and saddle relaxed again in r²SCAN, in our DFT code, with steps from PET-MAD (95 atoms): 3,620 s on 8 vCPUs (AMD EPYC 9755).", "tighter r²SCAN relaxations of the phases in our DFT code (95 atoms): 224 s on 8 vCPUs (AMD EPYC 9755).", "r²SCAN single points in our DFT code, with a search for lower electronic states (95 atoms): 779 s on 8 vCPUs (AMD EPYC 9755).", "the phases, bands and saddle relaxed again in PBEsol, in our DFT code, with steps from PET-MAD (95 atoms): 2,437 s on 8 vCPUs (Intel Xeon 6975P-C).", "tighter PBEsol relaxations of the phases in our DFT code (95 atoms): 175 s on 8 vCPUs (AMD EPYC 9755).", "PBEsol single points in our DFT code, with a search for lower electronic states (95 atoms): 167 s on 8 vCPUs (Intel Xeon 6975P-C).", "the phases, bands and saddle relaxed again in LDA, in our DFT code, with steps from PET-MAD (95 atoms): 3,852 s on 8 vCPUs (AMD EPYC 9755).", "tighter LDA relaxations of the phases in our DFT code (95 atoms): 122 s on 8 vCPUs (AMD EPYC 9755).", "LDA single points in our DFT code, with a search for lower electronic states (95 atoms): 135 s on 8 vCPUs (AMD EPYC 9755).", "HSE06 single points in our DFT code, with a search for lower electronic states (95 atoms): 78 s on one H100.", "r²SCAN+rVV10 single points in our DFT code, with a search for lower electronic states and Berry phases (95 atoms): 3,957 s on 8 vCPUs (AMD EPYC 9755).", "r²SCAN single points in our DFT code, with a search for lower electronic states and Berry phases (95 atoms): 3,751 s on 8 vCPUs (Intel Xeon Platinum 8488C).", "PBEsol single points in our DFT code, with a search for lower electronic states and Berry phases (95 atoms): 529 s on 8 vCPUs (AMD EPYC 9755).", "LDA single points in our DFT code, with a search for lower electronic states and Berry phases (95 atoms): 463 s on 8 vCPUs (AMD EPYC 9755)."]}